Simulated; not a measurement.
{"formula": "Bi6MgO8(SO4)2", "space_group": "C2", "property": "point defect", "of": {"defect": "Pb on Bi's site", "site": ["Bi", "4c", 0.1535, 0.5054, 0.6457]}, "method": {"name": "r²SCAN supercell at one k-point, searched from several starting structures in PBEsol, relaxed in VASP, given its energies by single points in our DFT code, corrected for its size, and set against HSE06's band edges", "program": "VASP 6.6.1 for the supercells' structures, with our DFT code for their energies, our DFT code for the band edges and the permittivity, and pydefect 0.10.1 for the correction", "known_error": "Twenty-four acceptors' levels were 0.26 eV from measured ones on average, and mostly too deep, and localised holes were up to 0.8 eV too deep; formation energies were 0.5 eV off for Schottky and Frenkel pairs, nearly all in halides, and a like calculation of neutral oxygen vacancies was 0.8 eV off. All those tests but the oxygen vacancies' had VASP's energies for the supercells, and not our DFT code's. The cells weren't relaxed again in our DFT code, which would usually change the energies only slightly."}, "notes": ["Spin–orbit coupling is left out, and could move a level in the 6p shell of Pb by half an eV or more, though hardly one in its 6s shell.", "The remaining notes are on the crystal's structure and ground state.", "With spin–orbit coupling a gap in r²SCAN is usually too narrow, so it needn't be nearer the real one than the gap without."], "caution": "Some of these results are doubtful; see the notes after them.", "values": {"host_band_gap_eV": 4.3, "stable_charges": [1, 0, -1], "further_charges_may_be_stable": true, "transition_levels": [{"charges": "+1/0", "above_valence_band_eV": null, "below_conduction_band_eV": null}, {"charges": "0/-1", "above_valence_band_eV": 0.93, "below_conduction_band_eV": 3.38, "kind": "hole localised at the defect"}], "formation_energy_with_fermi_level_at_valence_band_top_eV": {"+1": 0.72, "0": 1.35, "-1": 2.28}, "formation_energy_with_fermi_level_in_mid_gap_eV": 0.13, "growth_for_these_energies": {"favours_the_defect": "most", "chemical_potentials_from_elements_at_0_K_eV": {"Pb": -1.43, "Bi": -1.61}, "in_equilibrium_with": ["O₂ gas at 1000 K and 1 bar", "solid MgO from the Materials Project", "solid Pb₂O(SO₄) from the Materials Project", "solid Pb₅O₄(SO₄) from the Materials Project"]}, "unpaired_electrons": {"+1": 0, "0": 1, "-1": 0}}, "structure": {"cell": {"a": 15.557, "b": 5.543, "c": 11.347, "beta": 131.85}, "sites": [["Bi", "4c", 0.0221, 0, 0.6947], ["Bi", "4c", 0.1535, 0.5054, 0.6457], ["Bi", "4c", 0.1608, 0.5787, 0.9906], ["Mg", "2a", 0, 0.9898, 0], ["S", "4c", 0.142, 0.4674, 0.2733], ["O", "2b", 0, 0.2774, 0.5], ["O", "2b", 0, 0.7558, 0.5], ["O", "4c", 0.0696, 0.4965, 0.3145], ["O", "4c", 0.093, 0.9313, 0.9436], ["O", "4c", 0.1061, 0.2437, 0.1776], ["O", "4c", 0.1192, 0.6775, 0.1723], ["O", "4c", 0.1622, 0.7286, 0.8111], ["O", "4c", 0.1729, 0.2339, 0.8141], ["O", "4c", 0.2348, 0.9551, 0.5871]], "relaxed_in": "r²SCAN", "starting_structure": "a guess, made by putting other elements into another crystal's structure, and relaxing or resizing it with learned potentials"}, "ground_state": {"method": "r²SCAN", "program": "our DFT code", "energy_above_hull_meV_per_atom": 0, "magnetic_order": "none"}, "notes_on_the_results": {"notes": ["Charges from +3 to −1 were calculated, in a supercell of 75 atoms whose images lie 11.3 Å apart. There, at one mean-value k-point, away from Γ, VASP relaxed 17 defect structures with PBEsol, and then, with r²SCAN, the best at each charge that the defect held. A relaxation stops, often at its first step in the second functional, once it is predicted to gain under 4 meV more in the first or 8 meV in the second, and that gain is counted. One that runs out of steps may have up to 50 meV left. The size correction (after Kumagai and Oba) uses a static permittivity of 13 to 28 by axis. Of three sites it is on the one that is lowest at a charge of −1, by 0.11 and 0.14 eV in PBEsol. Its other charges were started only there, and on another site its levels may differ.", "Aligned by the mean electrostatic potential, HSE06's valence-band top lies 0.55 eV below r²SCAN's, and its conduction-band bottom 0.23 eV above r²SCAN's, whose gap is 3.52 eV with the supercell's settings. These values leave out spin–orbit coupling, which narrows the ground state's gap by 0.33 eV. Unless it is said below, a deep level stays put while those edges move, so its depth changes by that edge's shift.", "The formation energies and levels are from single points in our DFT code with r²SCAN, at the same k-point, on the structures that VASP relaxed: the perfect cell's and the defect's at charges of +3, +2, +1, 0 and −1, and also as the trapped hole distorts it. The elements' energies are our DFT code's too, as the chemical potentials are. The structures, the spins, the orbitals that decide which states count and the relaxation that follows a capture are VASP's. So are r²SCAN's own gap and band edges above, and the energy by which the perfect crystal traps a carrier, which therefore compares only roughly with the energies here.", "The level (+1/0) isn't settled, since if the localised hole comes out too deep, it comes out too near the valence band. The crossing (+1/−1) doesn't depend on that, and lies 0.78 eV above the valence-band top. At the level (0/−1) the hole is localised on and around one O (one with 2 Bi and 1 Mg neighbours). Its energy is taken from the orbital that it empties, in the distorted cell with that orbital filled, since r²SCAN would spread it out, and moves with the valence-band top from r²SCAN to HSE06. In our tests holes that spread this far over their neighbours came out 0.2 to 0.3 eV too deep in a cell of the usual size.", "At a charge of −1, it has 4 O at 2.36 to 2.47 Å, where Bi had 4 O at 2.18 to 2.29 Å. At a charge of +1, it has 4 O at 2.33 to 2.73 Å, where Bi had 4 O at 2.18 to 2.29 Å, and lies 0.5 Å off the site, and one O atom has moved 1.2 Å off its site, and two O have formed a bond of 1.49 Å. At a charge of 0 the defect has the localised hole. 32% of its orbital is on one O, with 21% on one Bi and 27% in all on two more O, up to 4.4 Å away. The first O's bond to Mg, of 1.95 Å, lengthens by 0.03 Å, and its 2 bonds to Bi, of 2.12 to 2.31 Å, change by between −0.05 and +0.12 Å.", "The following capture's numbers are only for information, and aren't settled, since the carrier is loosely trapped, and in GaN such a one's emission came out 0.8 eV too low. At a charge of 0 the defect can capture an electron from the conduction-band bottom, which frees 3.38 eV. The atoms then move, by 3.7 amu^½ Å in mass-weighted distance, and give 0.86 eV to phonons, so the emission peaks at 2.51 eV. Of that relaxation, 0.31 eV is the correction for the cell's size, mostly for the ions' polarisation beyond it. The motion and its forces are only those within the cell. By the forces that set off that motion, the phonons' mean energy is 53 meV, and so the Huang–Rhys factor is 16. That makes the band 0.51 eV wide at half its height in the cold, and 0.57 eV at 300 K. The two states' parabolas cross 1.8 eV up, which is the classical barrier to capture without light. Any error in HSE06's gap passes into these energies.", "These further numbers aren't settled. A state at a charge of +3 isn't counted, since this method can't put a further, loosely held hole on the same footing as the trapped first one. If it is counted, then by r²SCAN's own states, at +3, +2, +1, 0 and −1, without the trapped one, (+3/+1) lies 0.52 eV above the valence-band top.", "By this method a hole also traps itself in the perfect crystal, by 0.67 eV, so no more than the rest of its depth binds it to the defect.", "These numbers aren't settled, and are only for information. Counted from the valence-band top, the runs put the level (+1/0) at 0.62 eV.", "O₂ is taken as no richer than at 1000 K and 1 bar, and all else is at 0 K. With the Fermi level less than 2.02 eV below the conduction-band bottom its energy is below zero, so it would form until it had pushed the Fermi level back.", "The charge 0 is stable by only 0.15 eV, which is within this method's error, so it may not be stable at all. Only the nearest neighbours are listed, so longer bonds may be left out. In such a compound of Bi, HSE06's gap may be too wide as well as too narrow, and the levels' depths err with it. The edges' error also passes into the formation energies of charged states, and of those with a shallow or localised carrier.", "The remaining notes are on the crystal's structure and ground state.", "Without spin–orbit coupling, a wide gap in r²SCAN of an oxide of Bi is typically within about 10% of the measured edge of absorption."]}, "run_times": {"this_property": ["Our DFT code, r²SCAN single point (25 atoms, 24 k-points): 19 s on 4 vCPUs (Intel Xeon).", "Our DFT code, HSE06 single point with band energies (25 atoms, 24 k-points, bands at 1 k-point): 2.5 min on 16 vCPUs (Intel Xeon).", "Our DFT code, r²SCAN single point with band energies (25 atoms, 72 k-points, bands at 4 k-points): 15 s on 16 vCPUs (Intel Xeon).", "Our DFT code, r²SCAN DFPT Γ-point phonons, permittivity and Born charges with their ground state (25 atoms, 24 k-points, further k-points of its own for the field's response): 2.3 min on 16 vCPUs (Intel Xeon).", "pydefect, finite-size charge corrections, 26 runs: 2 to 5 s each on 4 vCPUs (AMD EPYC), summing to 72 s.", "Our DFT code, r²SCAN single point, 7 runs (75 atoms, 1 k-point): from 25 s (charged cell) to 97 s (spin-polarised, charged cell) on 4 vCPUs (Intel Xeon), summing to 6.3 min.", "Our DFT code, r²SCAN single point with band energies (25 atoms, 72 k-points, bands at 13 k-points): 66 s on 4 vCPUs (Intel Xeon).", "Its runs, timed or not, include those on the perfect crystal, and any on an element, but not those behind its hull of competing phases."]}}